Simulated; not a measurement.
{"formula": "Mg6Pd5Sb", "space_group": "Immm", "property": "electric field gradients and quadrupole couplings", "method": {"name": "r²SCAN", "program": "our DFT code", "known_error": "In our tests on 74 crystals, 83 quadrupole couplings of various elements lay typically 10% from the measured ones, and within 25% four times in five, though small ones can be far off."}, "notes": ["The gradients are for atoms at rest. Vzz is the tensor's principal value of largest size. A coupling is the size of eQVzz/h, for the isotope's tabulated quadrupole moment Q (Stone, IAEA, INDC(NDS)-0833, 2021). A site's number counts its element's sites in the structure's order.", "Spin–orbit coupling is left out, which can move the gradients at and beside Sb. In our tests it moved some heavy elements' by next to nothing, and Bi's in Bi₂Se₃ by over half."], "caution": "Some of these results are doubtful; see the notes after them.", "values": {"sites": {"Mg1": {"Vzz_1e21_V_per_m2": -0.38, "asymmetry": 0.99, "isotope": "25Mg", "quadrupole_coupling_size_MHz": 1.81, "highest_NQR_line_MHz": 0.478}, "Mg2": {"Vzz_1e21_V_per_m2": 0.49, "asymmetry": 0.39, "isotope": "25Mg", "quadrupole_coupling_size_MHz": 2.36, "highest_NQR_line_MHz": 0.688}, "Pd1": {"Vzz_1e21_V_per_m2": 4.52, "asymmetry": 0.57, "isotope": "105Pd", "quadrupole_coupling_size_MHz": 72.2, "highest_NQR_line_MHz": 20.5}, "Pd2": {"Vzz_1e21_V_per_m2": 2.83, "asymmetry": 0.5, "isotope": "105Pd", "quadrupole_coupling_size_MHz": 45.2, "highest_NQR_line_MHz": 13.0}, "Pd3": {"Vzz_1e21_V_per_m2": 0.83, "asymmetry": 0.29, "isotope": "105Pd", "quadrupole_coupling_size_MHz": 13.2, "highest_NQR_line_MHz": 3.91}, "Sb": {"Vzz_1e21_V_per_m2": 7.66, "asymmetry": 0.47, "Vzz_axis": "along c", "isotope": "121Sb", "quadrupole_coupling_size_MHz": 101, "highest_NQR_line_MHz": 29.0}}}, "structure": {"cell": {"a": 4.415, "b": 6.837, "c": 13.38}, "sites": [["Mg", "4g", 0, 0.2213, 0], ["Mg", "8l", 0, 0.2652, 0.3267], ["Pd", "2b", 0, 0.5, 0.5], ["Pd", "4i", 0, 0, 0.169], ["Pd", "4j", 0.5, 0, 0.3374], ["Sb", "2c", 0.5, 0.5, 0]], "relaxed_in": "r²SCAN", "starting_structure": "a calculated one from the Alexandria database"}, "ground_state": {"method": "r²SCAN", "program": "our DFT code", "energy_above_hull_meV_per_atom": 66, "magnetic_order": "none"}, "notes_on_the_results": {"notes": ["By Löwdin's projections, Sb's p orbital along the axis of Vzz holds 1.41 electrons, and the two across it 1.50 each on average. These counts move charge from anions to cations, so they compare only between sites with like neighbours, and to about 0.03 electron. In our tests an imbalance of under 0.2 electron followed the gradient poorly.", "The gradient at Pd1, Pd2 and Pd3 is what is left of large parts that cancel. In our repeats of gradients over 0.3 × 10²¹ V/m² that passed our other checks, our DFT code's and VASP's sizes differed by over a quarter at 3 of 36 sites of Pd and 12 of 55 of Pt.", "At Mg1, Mg2, Pd1, Pd2 and Pd3, a coarser mesh of k-points may change the gradient by up to a quarter, or by 0.04 × 10²¹ V/m² where it is small.", "Where the asymmetry is near 1, Vzz's sign and axis say little."]}, "run_times": {"this_property": ["Our DFT code, r²SCAN single point with electric field gradients (12 atoms, 960 k-points): 16 s on 16 vCPUs (AMD EPYC).", "Our DFT code, r²SCAN single point with electric field gradients (12 atoms, 432 k-points): 24 s on 4 vCPUs (AMD EPYC).", "Our DFT code, r²SCAN single point (12 atoms, 432 k-points): 27 s on 4 vCPUs (AMD EPYC).", "Together these used 7.7 vCPU-minutes."]}}